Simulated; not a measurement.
{"formula": "RbBa2ReN4", "space_group": "P2_1", "property": "band gap under pressure", "method": {"name": "r²SCAN, from cells of slightly less and more volume with the shape and atoms relaxed, at 0 K", "program": "dft", "known_error": "In our tests of r²SCAN on nine mostly stiff crystals without moments, the gap's dE/d ln V was on average 1.0 eV from the measured one and its dE/dP 7 meV per GPa, though a soft crystal's error per GPa can be many times that."}, "notes": ["The slopes leave out spin–orbit coupling, which can change them.", "The remaining notes are on the crystal's structure and ground state.", "The gap in r²SCAN is typically 20 to 30% too narrow, by our tests."], "caution": "Some of these results are doubtful; see the notes after them.", "values": {"gap_slope_with_pressure_meV_per_GPa": 21.0, "gap_slope_with_log_volume_eV": -1.06, "least_direct_gap_slope_with_log_volume_eV": null, "hydrostatic_bulk_modulus_GPa": 50.3}, "structure": {"cell": {"a": 6.377, "b": 6.28, "c": 8.32, "beta": 97.07}, "sites": [["Rb", "2a", 0.2084, 0, 0.1956], ["Ba", "2a", 0.2651, 0.4539, 0.4961], ["Ba", "2a", 0.2972, 0.5302, 0.9986], ["Re", "2a", 0.2498, 0.987, 0.7264], ["N", "2a", 0.0287, 0.9207, 0.8362], ["N", "2a", 0.1546, 0.0246, 0.5153], ["N", "2a", 0.3868, 0.2333, 0.7961], ["N", "2a", 0.4453, 0.7752, 0.7549]], "relaxed_in": "r²SCAN", "starting_structure": "a guess, made by putting other elements into another crystal's structure, and relaxing or resizing it with learned potentials"}, "ground_state": {"method": "r²SCAN", "program": "dft", "energy_above_hull_meV_per_atom": 0, "band_gap_eV": 3.04, "band_gap_with_spin_orbit_eV": 3.02, "magnetic_order": "none"}, "notes_on_the_results": {"notes": ["With 2% less and more volume (steps of 0.02 in ln V), and the shape and atoms relaxed, the pressure changes by +1.06 and −0.95 GPa, which is a bulk modulus of 50.3 GPa. Each 1% of volume changes a by 0.30%, b by 0.52% and c by 0.18%, and the angles too.", "The r²SCAN gap changes by +20 meV when squeezed and by −22 meV when stretched, so dE/d ln V is −1.06 eV and dE/dP is 21.0 meV per GPa.", "The least direct gap changes by +9 meV when squeezed and by −23 meV when stretched. Those make no single slope. The squeezed side alone gives a dE/d ln V of −0.47 eV and the stretched side −1.15, and neither counts as a result.", "The remaining notes are on the crystal's structure and ground state.", "The crystal's relaxation began in space group P1 with 16 atoms in the primitive cell, and ended within 0.03 Å of the higher symmetry of space group P2_1."]}, "run_times": {"this_property": ["r²SCAN relaxation in a fixed cell, 11 runs (16 atoms, 120 k-points): from 16 s (3 steps) to 84 s (6 steps) on 16 vCPUs, summing to 8.7 min.", "r²SCAN single point with band energies, 3 runs (16 atoms): from 17 s (30 k-points, bands at 72 k-points) to 34 s (32 k-points, bands at 71 k-points) on 16 vCPUs (Intel Xeon), summing to 72 s.", "Together these used 2.6 vCPU-hours."]}}